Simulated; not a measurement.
{"material": "amorphous Hf₅₈La₂₃Ta₁₉ oxide", "nominal_atomic_percent": {"Hf": 19.46, "La": 7.72, "O": 66.44, "Ta": 6.38}, "how_its_cells_were_made": "The learned potential PET-MAD-S 1.6 cooled 6 melts of about 99 atoms (starting temperature 4300 to 4500 K) at 95 to 99 K/ps, with its pressure corrected to DFT's, to 45% of their starting temperature, and then to 300 K in a few ps. VASP, in r²SCAN+rVV10 without spin, then relaxed each glass's atoms and volume at 0 K. Springs kept the hot anions from pairing. So fast a quench leaves more disorder than a real glass has, and the composition may really crystallise or unmix.", "cell": "Number 3 of 6. One cell's values scatter about the glass's.", "atoms_in_the_cell": {"Hf": 20, "La": 8, "O": 67, "Ta": 6}, "structure": {"method": "A learned potential's quench, last relaxed in r²SCAN+rVV10 by our DFT code.", "cubic_cell_side_angstrom": 11.063, "positions_angstrom": {"Hf": [[9.67, 8.63, 9.38], [5.8, 8.06, 5.58], [7.47, 6.38, 7.97], [6.65, 2.91, 8.49], [1.74, 9.86, 9.25], [1.07, 9.44, 2.06], [1.6, 3.88, 8.13], [9.55, 3.9, 7.28], [5.85, 0.7, 6.22], [0.93, 7.03, 7.66], [10.15, 5.39, 9.95], [4.68, 4.2, 10.69], [3.09, 10.38, 4.63], [0.22, 3.65, 4.48], [9.3, 1.05, 5.57], [0.27, 9.81, 5.99], [4.11, 10.04, 0.78], [7.3, 4.25, 1.2], [6.01, 7.14, 1.89], [9.54, 6.76, 5.5]], "La": [[2.34, 6.93, 4.32], [8.22, 9.57, 2.89], [9.97, 6.64, 2.01], [2.39, 6.88, 11.04], [6.05, 1.27, 2.61], [6.3, 9.46, 9.02], [10.02, 1.0, 9.33], [6.87, 4.17, 4.7]], "O": [[3.09, 4.73, 0.84], [8.76, 0.69, 1.89], [2.4, 1.29, 4.47], [6.06, 9.82, 6.66], [8.33, 5.24, 6.31], [10.25, 9.0, 1.91], [1.31, 2.79, 6.33], [0.2, 4.99, 6.72], [5.89, 5.6, 0.36], [7.69, 7.88, 1.34], [2.11, 9.39, 0.2], [3.89, 1.34, 6.81], [4.56, 3.14, 4.25], [6.04, 4.86, 8.13], [9.45, 3.14, 5.43], [2.13, 10.2, 6.46], [0.27, 7.68, 5.78], [6.22, 2.73, 6.51], [5.31, 6.0, 5.73], [1.08, 5.59, 9.09], [10.54, 0.41, 7.02], [0.53, 5.07, 0.43], [1.41, 7.38, 2.18], [8.99, 7.59, 3.91], [7.81, 7.67, 9.42], [2.45, 2.71, 2.0], [4.1, 5.9, 2.95], [4.06, 1.08, 0.06], [8.49, 10.25, 9.18], [10.49, 5.46, 4.19], [5.5, 7.39, 7.84], [4.01, 10.14, 9.53], [2.21, 7.96, 8.94], [0.12, 8.98, 7.93], [5.88, 0.84, 8.49], [4.59, 2.89, 9.09], [3.42, 4.07, 7.03], [6.66, 3.2, 10.57], [6.24, 8.21, 3.67], [2.23, 4.27, 4.22], [5.16, 3.41, 1.68], [2.08, 0.78, 8.92], [0.64, 0.34, 1.9], [9.85, 6.78, 8.13], [2.14, 3.17, 10.0], [1.27, 9.46, 4.11], [8.46, 4.68, 8.85], [7.03, 5.55, 2.75], [3.9, 8.53, 5.04], [11.06, 3.43, 2.47], [4.92, 0.26, 4.51], [10.77, 3.41, 8.85], [2.7, 6.54, 6.77], [9.67, 10.27, 4.87], [4.55, 8.08, 0.71], [7.41, 0.9, 4.91], [7.66, 2.99, 2.71], [10.47, 7.26, 10.65], [3.83, 5.56, 9.36], [5.97, 10.47, 1.36], [7.78, 7.66, 6.37], [8.99, 4.98, 0.48], [8.5, 2.14, 7.75], [10.63, 1.58, 4.09], [3.2, 10.14, 2.53], [10.86, 2.21, 0.29], [10.99, 10.12, 10.1]], "Ta": [[1.32, 3.38, 0.64], [10.38, 1.54, 2.17], [4.35, 5.8, 7.49], [3.66, 4.09, 2.73], [3.12, 2.55, 5.6], [3.94, 1.08, 9.27]]}}, "density": {"method": "The volume that VASP's r²SCAN+rVV10 gave after the learned potential's quench.", "known_error": "It was 4% from the measured density (root mean square) in 45 oxide glasses and dense films.", "g_per_cm3": 8.39}, "thermal_conductivity": {"method": "Calculated by the harmonic theory of Allen and Feldman, in r²SCAN+rVV10 without spin, by our plane-wave PAW DFT code. That relaxed the cell's atoms again at its volume, to 0.003 eV/Å, and found its force constants by perturbation theory, at 500 eV and Γ. They were interpolated to 4×4×4 wavevectors, with the long-ranged forces of the Born charges. A mode's diffusivity sums its couplings to the others by the heat flux, and we gave that sum's delta function a Gaussian's standard deviation of 1.1 meV, which is four spacings of the lower half of the modes. The modes have Bose–Einstein statistics, and the structure is frozen at every temperature. Anharmonicity, the long free paths of sound waves, any electrons' heat and a film's interfaces are left out.", "known_error": "It usually reads low, and it failed its check on films. For about 55 bulk oxide glasses at room temperature, it gave a median 0.8 of the measured value, and 0.65 to 1.1 for eight in ten. About a quarter of those were measured as diffusivities, which we multiplied by our own heat capacities. For 19 oxide and nitride films the median was 0.8 too, but that range was 0.5 to 1.6, and it predicted the changes between one laboratory's films no better than assuming none. In–Zn and In–Ga–Zn oxides read 0.45 to 0.75, and no oxide of Hf or Zr could be checked. Other temperatures are nearly unchecked, and the cold values can be much lower still, as Si₃N₄'s was at 100 K.", "at_300_k_w_per_m_k": 0.743, "along_x_y_and_z_at_300_k_w_per_m_k": [0.723, 0.776, 0.731], "by_temperature_w_per_m_k": {"100 K": 0.378, "150 K": 0.512, "200 K": 0.615, "250 K": 0.69, "300 K": 0.743, "400 K": 0.81, "500 K": 0.847, "600 K": 0.869}}, "dielectric_response": {"method": "Perturbation theory in r²SCAN+rVV10 by our DFT code, on a shifted 2×2×2 mesh, with the ions' part from the harmonic modes at Γ. One soft mode can dominate that part in a cell.", "known_error": "These weren't themselves checked against measurements. In 356 oxide cells both constants were a median 2% above those of a method in VASP, whose static constant erred by about 25% against measured oxides. That one was 1.6 to 1.8 times too high for five of nine films with much La or Zr, and only 0.4 to 0.6 of the four highest measured constants, those of Nb₂O₅, SrTa₂O₆, LaLuO₃ and a bismuth borate.", "electronic_dielectric_constant": 4.29, "static_dielectric_constant": 19.9, "mean_born_charges_e": {"Hf": 4.88, "La": 4.33, "O": -2.48, "Ta": 5.7}}, "run_times": ["r²SCAN+rVV10 relaxation, perturbation theory with a field and Allen–Feldman sums in our DFT code (101 atoms): 859 s on 16 vCPUs (AMD EPYC)."]}